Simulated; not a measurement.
{"formula": "BiPdScSe3", "space_group": "P2_1/m", "property": "spin–orbit splittings at the band edges", "method": {"name": "r²SCAN with spin–orbit coupling", "program": "dft", "known_error": "In our tests on 11 semiconductors with no atom heavier than tellurium, r²SCAN's split-off energies were typically 5% under the measured ones (in Carrier and Wei, arXiv:cond-mat/0403409), while its gaps are usually too narrow, and its spin splittings have had only one test against measurement (Sakano et al., arXiv:1205.3005)."}, "notes": ["The bands, and so the gap, were made self-consistent with spin–orbit coupling, with no atom moved.", "The crystal has an inversion, which with time reversal keeps every level twofold, so no band's spins are split.", "The remaining notes are on the crystal's structure and ground state.", "The ground state's two gaps alone don't show whether spin–orbit coupling has inverted the bands.", "Without spin–orbit coupling, the gap in r²SCAN+rVV10 of a compound of Pb, Bi or Po can be far wider than the real one, as it is in PbTe and Bi₂Te₃."], "caution": "Some of these results are doubtful; see the notes after them.", "values": {"r²SCAN_gap_without_the_coupling_eV": 0.18, "r²SCAN_gap_with_the_coupling_eV": 0.1, "valence_top_at": "Γ", "conduction_bottom_at": "Γ", "valence_spin_splitting_meV": 0, "valence_spin_splitting_coefficient_α_eV_Å": 0, "conduction_spin_splitting_meV": 0, "conduction_spin_splitting_coefficient_α_eV_Å": 0}, "structure": {"cell": {"a": 7.681, "b": 3.87, "c": 9.382, "beta": 101.19}, "sites": [["Bi", "2e", 0.1581, 0.25, 0.3144], ["Pd", "2e", 0.0842, 0.25, 0.6026], ["Sc", "2e", 0.6569, 0.25, 0.1525], ["Se", "2e", 0.0999, 0.25, 0.8751], ["Se", "2e", 0.587, 0.25, 0.8563], ["Se", "2e", 0.6967, 0.25, 0.4516]], "relaxed_in": "r²SCAN+rVV10", "starting_structure": "a calculated one from the Open Quantum Materials Database"}, "ground_state": {"method": "r²SCAN+rVV10", "program": "dft", "energy_above_hull_meV_per_atom": 92, "magnetic_order": "none"}, "notes_on_the_results": {"notes": ["In so narrow a gap the coupling may have inverted the bands, which this calculation doesn't check.", "Without the coupling, neither edge is a threefold level that lies clear of the other bands, so no split-off energy is given."]}, "run_times": {"this_property": ["r²SCAN single point, 2 runs (12 atoms): 24 s (36 k-points) and 37 s (140 k-points) on 4 vCPUs (Intel Xeon).", "r²SCAN single point with band energies (12 atoms, 80 k-points, bands at 143 k-points): 10 s on 16 vCPUs (AMD EPYC).", "r²SCAN single point with band energies (12 atoms, 80 k-points, bands at 5 k-points): 28 s on 4 vCPUs (Intel Xeon).", "r²SCAN+SOC single point with band energies (12 atoms, 60 k-points, with a search for the band edges over many further k-points): 12 s on 16 vCPUs (AMD EPYC).", "Together these used 12 vCPU-minutes."]}}